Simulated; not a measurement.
{"formula": "Y2Au5Zn3", "space_group": "Cmc2_1", "property": "plasma frequency and Fermi velocity", "method": {"name": "r²SCAN", "program": "The DFT code and BoltzTraP2 26.3.1", "known_error": "In our tests on 28 metals, its plasma frequencies missed the measured ones by 13% in the median and were mostly too high, most of all in the magnets Fe and FeSn, at 1.7 and 2.6 times the measured."}, "notes": ["BoltzTraP2 interpolated the bands from 4670 irreducible k-points. The sums over the Fermi surface are at 300 K, without spin–orbit coupling. The plasma frequency is Drude's, unscreened. All electrons are taken to have one mean free path λ, which isn't calculated. Correlations that make electrons heavier are left out."], "caution": "The crystal's structure or ground state is in some doubt; see the notes after the results.", "values": {"plasma_frequency_eV": 3.42, "rms_fermi_velocity_1e5_m_per_s": 4.44, "resistivity_times_mean_free_path_1e-16_ohm_m2": 20.1, "lowest_plasma_frequency_eV": 2.22, "highest_plasma_frequency_eV": 4.53, "resistivity_times_mean_free_path_along_best_axis_1e-16_ohm_m2": 12.0, "resistivity_times_mean_free_path_along_worst_axis_1e-16_ohm_m2": 44.9}, "structure": {"cell": {"a": 4.347, "b": 23.774, "c": 7.36}, "sites": [["Y", "4a", 0, 0.0262, 0], ["Y", "4a", 0, 0.3188, 0.1705], ["Au", "4a", 0, 0.0975, 0.6008], ["Au", "4a", 0, 0.2004, 0.9792], ["Au", "4a", 0, 0.218, 0.4207], ["Au", "4a", 0, 0.3826, 0.5249], ["Au", "4a", 0, 0.4488, 0.8448], ["Zn", "4a", 0, 0.1237, 0.2568], ["Zn", "4a", 0, 0.2838, 0.7112], ["Zn", "4a", 0, 0.4494, 0.2185]], "relaxed_in": "r²SCAN", "starting_structure": "a calculated one from the Alexandria database"}, "ground_state": {"method": "r²SCAN", "program": "dft", "energy_above_hull_meV_per_atom": 40, "magnetic_order": "none"}, "notes_on_the_results": {"notes": ["The plasma frequency is 4.53 eV along a, 3.10 along c and 2.22 along b, with a root mean square of 3.42. On their own k-mesh, these sums have 0.43 states per eV and atom at the Fermi level.", "The resistivity times λ is 12.0 × 10⁻¹⁶ Ω m² along a, 22.8 along c and 44.9 along b, with a harmonic mean of 20.1.", "The remaining notes are on the crystal's structure and ground state.", "The crystal's relaxation moved far from the starting structure."]}, "run_times": {"this_property": ["r²SCAN single point with band energies, 21 runs (20 atoms, 120 k-points): from 61 s (bands at 51 k-points) to 5.8 min (bands at 584 k-points) on 16 vCPUs (Intel Xeon), summing to 81 min.", "BoltzTraP2, band interpolation and Boltzmann transport, 5 runs (20 atoms): from 4 s (11 bands, 51 irreducible k-points) to 19 s (11 bands, 1,791 irreducible k-points) on 4 vCPUs (AMD EPYC), summing to 43 s.", "BoltzTraP2, band interpolation and Boltzmann transport (20 atoms, 11 bands, 4,670 irreducible k-points): 64 s on 32 vCPUs (AMD EPYC).", "Together these used 22 vCPU-hours."]}}